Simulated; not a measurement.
{"formula": "NiO2", "space_group": "P6_3mc", "property": "lattice thermal conductivity", "of": {"temperature_K": 300}, "method": {"name": "the phonons' Boltzmann equation with three-phonon, four-phonon and isotope scattering, and wave-like tunnelling between branches, on forces from r²SCAN+U+rVV10", "program": "The DFT code, phono3py 4.13 and FourPhonon 1.3, with our own scripts for the force constants", "known_error": "In our test of r²SCAN+rVV10 near 300 K on 14 crystals of layers or chains, and none of molecules, it was typically a factor of 1.4 from the measured value, and mostly too high."}, "notes": ["The conductivity is a mean over directions, for the perfect lattice as it is at 0 K, whether or not that survives to this temperature.", "The force constants were fitted to the forces in 124 randomly displaced supercells, with Born charges found by perturbation theory with r²SCAN+U.", "Across weak bonds the value is the least sure: in three layered crystals, other random supercells moved it by 11 to 24%, and the ratio of the best direction to the worst by up to 37%.", "The strongest bonds set the cubic forces' share, which says little of a loosely held atom.", "The carriers' medians are weighted by the heat that each mode carries, and that of the free path needn't be the product of the other two. These medians follow whichever modes still carry the heat, so more scattering can raise them.", "The carriers' speed along a direction is only its part that way, and the figures that name no direction are of the mean.", "Branches are counted from the lowest at each wavevector.", "The phonons' mesh has 1,805 wavevectors, and a listed mode's share of the heat is that of all its equivalent wavevectors together. The modes nearest Γ also stand for the longer waves that the mesh misses, so their shares, and those of the lowest frequencies, depend on the mesh.", "The grains' walls are taken to scatter every phonon. The values by axis within one grain include tunnelling.", "An element's sites are numbered in the order in which the structure lists them.", "Wavevectors q are in the reciprocal axes of the conventional cell.", "The remaining notes are on the crystal's structure and ground state.", "In a compound of low-spin Fe, Co or Ni without moments, the gap in r²SCAN+U+rVV10 can be too wide as well as too narrow."], "values": {"conductivity_W_per_m_K": 270, "conductivity_by_axis_W_per_m_K": {"a": 410, "b": 410, "c": 3.5}, "isotopically_pure_conductivity_W_per_m_K": 330, "conductivity_in_100_nm_grains_W_per_m_K": 95, "conductivity_by_axis_within_one_100_nm_grain_W_per_m_K": {"a": 140, "b": 140, "c": 1.7}, "frequency_below_which_heat_is_carried_in_100_nm_grains_cm-1": {"50%": 209, "90%": 394}, "percent_of_heat_by_the_lowest_three_branches_in_100_nm_grains": 48, "lattice_thermal_diffusivity_mm2_per_s": 98, "isochoric_heat_capacity_MJ_per_m3_K": 2.78, "heat_carriers": {"median_free_path_nm": 220, "median_speed_km_per_s": 5.2, "median_lifetime_ps": 26, "percent_of_heat_capacity_that_carries_half_the_heat": 8.9}, "heat_carriers_along_the_best_direction": {"median_speed_km_per_s": 4.6, "median_lifetime_ps": 26, "percent_of_heat_capacity_that_carries_half_the_heat": 5.3}, "heat_carriers_along_the_worst_direction": {"median_speed_km_per_s": 1.4, "median_lifetime_ps": 29, "percent_of_heat_capacity_that_carries_half_the_heat": 0.43}, "frequency_below_which_heat_is_carried_cm-1": {"50%": 165, "90%": 318}, "percent_of_heat_by_frequency_cm-1": {"0 to 50": 4, "50 to 100": 17, "100 to 150": 23, "150 to 200": 21, "200 to 250": 14, "250 to 300": 9, "300 to 350": 4, "350 to 400": 3, "over 400": 5}, "percent_of_heat_by_branch": {"1": 18, "2": 17, "3": 16, "4": 18, "5": 14, "6": 12, "7 to 18": 4}, "modes_that_carry_the_most_heat": [{"branch": 4, "at": "q = (1/19, 0, 1/5)", "equivalent_wavevectors": 12, "frequency_cm-1": 66, "speed_km_per_s": 8.5, "lifetime_ps": 110, "percent_of_heat": 2.3}, {"branch": 4, "at": "q = (1/19, 0, 0)", "equivalent_wavevectors": 6, "frequency_cm-1": 65, "speed_km_per_s": 8.8, "lifetime_ps": 150, "percent_of_heat": 1.8}, {"branch": 5, "at": "q = (1/19, 0, 2/5)", "equivalent_wavevectors": 12, "frequency_cm-1": 70, "speed_km_per_s": 8.1, "lifetime_ps": 65, "percent_of_heat": 1.2}, {"branch": 2, "at": "q = (1/19, 0, 1/5)", "equivalent_wavevectors": 12, "frequency_cm-1": 41, "speed_km_per_s": 5.2, "lifetime_ps": 120, "percent_of_heat": 1.1}, {"branch": 5, "at": "q = (1/19, 1/19, 1/5)", "equivalent_wavevectors": 12, "frequency_cm-1": 113, "speed_km_per_s": 8.4, "lifetime_ps": 60, "percent_of_heat": 1.1}, {"branch": 2, "at": "q = (1/19, 0, 0)", "equivalent_wavevectors": 6, "frequency_cm-1": 39, "speed_km_per_s": 5.4, "lifetime_ps": 200, "percent_of_heat": 0.9}, {"branch": 5, "at": "q = (2/19, 1/19, 1/5)", "equivalent_wavevectors": 24, "frequency_cm-1": 168, "speed_km_per_s": 8.0, "lifetime_ps": 26, "percent_of_heat": 0.8}, {"branch": 5, "at": "q = (2/19, 1/19, 2/5)", "equivalent_wavevectors": 24, "frequency_cm-1": 168, "speed_km_per_s": 7.9, "lifetime_ps": 28, "percent_of_heat": 0.8}], "heat_capacity_weighted_anharmonic_linewidth_percent_of_frequency": 0.17, "cubic_forces_at_classical_thermal_displacements_percent_of_harmonic": 11, "four_phonon_percent_of_heat_carrying_phonons_scattering": 4, "tunnelling_percent_of_conductivity": 0}, "structure": {"cell": {"a": 2.77, "c": 8.703}, "sites": [["Ni", "2b", "1/3", "2/3", 0], ["O", "2a", 0, 0, 0.1085], ["O", "2b", "1/3", "2/3", 0.3916]], "relaxed_in": "r²SCAN+U+rVV10 (U = 2.4 eV on Ni)", "starting_structure": "a calculated one from the Alexandria database"}, "ground_state": {"method": "r²SCAN+U+rVV10", "program": "dft", "energy_above_hull_meV_per_atom": 155, "magnetic_order": "none"}, "notes_on_the_results": {"notes": ["The conductivity would be 8% higher without four-phonon scattering, and 30% lower in the relaxation-time approximation.", "Our own correction for the longest sound waves, which phono3py's mesh samples poorly, gives 3% of the conductivity.", "By the fitted force constants, the lowest optical mode at Γ is 38 cm⁻¹, moving the atoms mostly perpendicular to c, with 65% of its kinetic energy on Ni and 35% on O (17% on O1 and 17% on O2); and the lowest mode of the waves that double the cell, at A, is 27 cm⁻¹, moving the atoms mostly perpendicular to c, with 65% of its kinetic energy on Ni and 35% on O (18% on O1 and 17% on O2). Under 40 cm⁻¹ the fit can be off by tens of cm⁻¹, and can hide a weak instability. A mode can be low because its atoms are heavy, so these shares needn't show which atom is held most loosely.", "A separate calculation of its harmonic spectrum, by frozen waves, found no imaginary mode at its own wavevectors."]}, "run_times": {"this_property": ["Drawing of randomly displaced supercells: 1 s on 4 vCPUs (Intel Xeon).", "r²SCAN+U+rVV10 single point, 64 runs: from 6 s to 13 s (both of those: 30 atoms, 24 k-points) on 16 vCPUs, summing to 8.7 min.", "r²SCAN+U+rVV10 single point, 64 runs: from 9 s (18 atoms, 32 k-points) to 16 s (24 atoms, 24 k-points) on 4 vCPUs (AMD EPYC), summing to 14 min.", "r²SCAN+U DFPT permittivity and Born charges with their ground state (6 atoms, 300 k-points, further k-points of its own for the field's response): 37 s on 4 vCPUs (AMD EPYC).", "phono3py and FourPhonon, phonon Boltzmann transport with three-phonon scattering and randomly sampled four-phonon processes, after a fit of force constants to given forces (6 atoms, 1,805 three-phonon q-points): 3.8 min on 16 vCPUs (AMD EPYC).", "Together these used 4.3 vCPU-hours."]}}